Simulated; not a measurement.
{"subject": "A step of wet etching: the Hf–O bond of HfF₃–OSi(OH)₃, attacked in water by OH⁻, with 3 further water molecules", "context": "The cluster is a free molecule that stands for one site of a silicate of Hf, with no lattice to hold it. A metal starts with at most four neighbours here, fewer than it has in many solids, and so may react far more easily than its film. Its levels include its uptake of water, which is taken to be fast, so they aren't like for like with a nonmetal's. It can take up only the case's own few waters, which it shares with any second metal, so it may still have too few. The etchant is met in TMAH, KOH and ammonia baths. Clusters and etchants are crossed systematically, so this needn't be a workable etch, and one step's rate isn't a film's etch rate.", "cluster_smiles": "O[Si](O)(O)[O:2][Hf:1]([F])([F])[F]", "etchant_smiles": "[OH-:3]", "numbered_atoms": "1 is the centre, 2 leaves it, and 3 or an atom like it attacks. Protons on N, O, S and halogens are free to move, so the names are of the starting forms.", "total_charge": -1, "method": {"search": "A learned potential (OrbMol-v2), with a correction for the solvent that we fitted to DFT, searched at random for the complexes, intermediates and saddles, with protons passing directly or by way of the other molecules. It kept only paths on which the named etchant breaks the named bond, though a water may bind the centre too, and which leave the cluster's other bonds whole. So an attack by another of the molecules, on another bond or on a capping group may be faster. It also left out structures with a further bridge to a metal, which can be much lower. Most of that search ran on a quicker network that we taught to copy the potential, which then refined the lowest. A second search tried more of the waters on each metal, and other ways of sharing them and their protons, at the minima and saddles of the likelier paths, and a third did so again at those that then seemed to decide the barrier. DFT converged those that seemed clearly lower, and ωB97M-V chose among them. B3LYP-D4 binds each of a metal's ligands about 10 kJ/mol more weakly than ωB97M-V. That, and its liking for H₃O⁺, were then allowed for in choosing those forms, the paths and the side wells. All structures are closed shells, so no path by way of radicals, or of the solid's own electrons and holes, was searched.", "structures_and_vibrations": "B3LYP-D4 in PySCF, in a C-PCM continuum of water with SMD's radii (but at least 2 Å for metals), then converged the lowest candidates, followed each saddle downhill to both its ends by relaxations in short steps, and gave the vibrations, by differences of its forces. Its basis is def2-SVP on H to F, and def2-TZVP on heavier atoms without the main groups' f functions, with diffuse functions on N, chalcogens and halogens. Every structure, vibration and energy here is from DFT or beyond. ", "energies": "Final energies are single points by PySCF, in the def2-TZVPD basis with density fitting, in SMD's continuum of water at 25 °C, with SMD18's radii for Br and I and at least 2 Å for each metal. Elements past Kr have def2's scalar-relativistic core potentials, and there is no other relativity, no spin–orbit coupling and no counterpoise correction. The second continuum is C-PCM, with 1.2 times the van der Waals radii (1.32 Å for H, and at least 2.4 Å for metals) and no surface tensions. The values in a vacuum are on the same structures. There most ions with two or more negative charges don't bind their last electrons, which only the basis holds in. CCSD(T) is a composite estimate of its basis limit in a vacuum, with ωB97M-V's solvation energy added: Hartree–Fock in quadruple zeta, MP2's correlation extrapolated from triple and quadruple zeta (both by PySCF), and Psi4's DLPNO-CCSD(T) less its local MP2 in triple zeta, with its normal cut-offs, but for a tight one on pairs and looser ones on triples. The bases are jun-cc-pV(n+d)Z for H, B to F and Al to Cl, cc-pwCVnZ for the d block, and aug-cc-pwCVnZ less its highest diffuse shell for the heavier p block, with core potentials from Cu on. The d block's outer cores and the heavier p block's d shells are correlated, and other cores are frozen. On 14 small reactions of ours, the local approximation was 0.014 eV (0.6% of their mean size) from canonical CCSD(T) on average, and at most 0.04 eV (3%), and bound every complex a little too weakly.", "charges_and_bond_orders": "Charges, Wiberg's bond orders (both in intrinsic atomic orbitals) and frontier levels are ωB97M-V's in SMD. Atoms are numbered by their lines in that point's own structure, and angles are in degrees.", "free_energies": "A free energy adds to each method's energy the zero-point and thermal terms of a rigid rotor and harmonic oscillator, with Grimme's free-rotor entropy for soft modes, at 1 mol/L. Each state is the lowest arrangement that was found for it, with no symmetry number or entropy of conformers, so values are for one bond. Changes of conformer and of hydrogen bonds, the moves of protons away from an intermediate's centre or within the reactants' and products' complexes, and a metal's uptake of water are all taken to be fast.", "barriers_and_rates": "The barrier is the largest rise in free energy along the path, from the separate reactants, their complex, or any intermediate that is reached before that rise's top. B3LYP-D4, with estimated thermal terms, judges which minima off the path are so reached. But where such a minimum seemed deep enough to raise the barrier, and its way in lay within about 30 kJ/mol of that top, ωB97M-V at 25 °C settles it for all methods. Every method's barrier is along the path that is lowest by ωB97M-V, which needn't be its own lowest. Rates are Eyring's, with no tunnelling or recrossing. The continuum is that of pure water at 25 °C at every temperature, which is a rough stand-in for a hot or concentrated bath, and its own entropy is counted in the energy. Bringing molecules together costs a gas's entropy here, so a barrier from the separate reactants probably grows too fast with temperature, by roughly 15 kJ/mol in 100 K, and these rates give no reliable activation energy."}, "known_errors": "These calculations missed their check against measurements, in every method. On 31 measured rates of molecules in water, ωB97M-V's barriers are 13 kJ/mol (17%) off on average, which is over a hundredfold in rate. It orders 49 of 53 clearly different pairs of molecules' rates rightly, but its differences are about as far off as the measured ones are large. Against 19 etch rates of Si, Ge and their compounds, each taken as one site's barrier, it's 27 kJ/mol (30%) off, and orders only 16 of 21 clear pairs rightly, so it doesn't predict selectivities. Its 22 activation energies are 30 kJ/mol (51%) too low on average. No molecule tested an oxidation, fluoride's attack on Si, or any bond of Si or Ge but Si–O, and nothing tested HfO₂, ZrO₂, a low-k film or any III–V compound but AlN. For metals, ωB97M-V's barriers are 15 kJ/mol (29%) too low on average for eight exchanges on dissolved Al and Ga. Against nine etch rates of metals' oxides they are 44 (54%) too low, and order only 8 of 14 clear pairs rightly. Water's own path also runs in such a bath, so a barrier above water's doesn't mean that this etchant slows the step. In our own tests, three new searches in place of the one, with an earlier and less thorough way of following them up, moved 102 barriers by 4 kJ/mol (6%) on average, 13 of them by over 10, and by at most 26. Converging and vibrating the structures again in a triple-zeta basis on every atom moved 21 smaller cases' barriers by 1.2 kJ/mol (1.4%) on average, and by at most 4. The forces leave out the grid's response. Adding it, on a finer grid, moved 34 structures' free energies by 0.3 kJ/mol on average (0.4% of a typical barrier), and by at most 3.", "separate_reactants": {"about": "The zero of every level is the cluster alone at 1 mol/L, and the etchant together with its waters at 1 mol/L, each in the continuum. Its metal has taken up no more water there, so the other levels include any that it then binds.", "cluster": {"centre": "Hf6", "centre's_charge": 2.11, "centre's_neighbours": [{"atoms": "Hf6–O5", "group": "O(Si), which leaves", "length_ang": 1.948, "bond_order": 0.89, "charge": -0.94, "hydrogen_bonds_accepted": 0}, {"atoms": "Hf6–F7", "group": "F", "length_ang": 1.946, "bond_order": 0.76, "charge": -0.55, "hydrogen_bonds_accepted": 0, "angle_from_the_leaving_atom": 109}, {"atoms": "Hf6–F8", "group": "F", "length_ang": 1.944, "bond_order": 0.76, "charge": -0.55, "hydrogen_bonds_accepted": 0, "angle_from_the_leaving_atom": 108}, {"atoms": "Hf6–F9", "group": "F", "length_ang": 1.947, "bond_order": 0.75, "charge": -0.55, "hydrogen_bonds_accepted": 0, "angle_from_the_leaving_atom": 109}], "highest_filled_eV": -11.519, "lowest_empty_eV": 0.431}, "etchant_with_its_waters": {"molecules": "OH⁻ + 3 H₂O", "highest_filled_eV": -9.85}}, "mechanism": "hydrolysis, in which the metal's uptake of water isn't counted as a step of its own", "lowest_path_found": [{"point": "the reactants' complex", "molecules": "HfSiH₆O₆F₃⁻ + 2 H₂O", "free_energy_at_25_C_kJ_per_mol": {"ωB97M-V": -142.3, "PBE0-D3(BJ)": -125.1, "r²SCAN-D4": -138.6, "LC-ωPBE-D3(BJ)": -131.2, "ωB97M-V in C-PCM": -198.1}, "energy_without_thermal_terms_by_ωB97M-V_kJ_per_mol": -229.3, "centre": "Hf6", "centre's_charge": 1.8, "centre's_neighbours": [{"atoms": "Hf6–O5", "group": "O(Si), which leaves", "length_ang": 2.053, "bond_order": 0.67, "charge": -0.99, "hydrogen_bonds_accepted": 0}, {"atoms": "Hf6–F7", "group": "F", "length_ang": 2.028, "bond_order": 0.6, "charge": -0.62, "hydrogen_bonds_accepted": 0, "angle_from_the_leaving_atom": 174}, {"atoms": "Hf6–F8", "group": "F", "length_ang": 2.029, "bond_order": 0.6, "charge": -0.62, "hydrogen_bonds_accepted": 0, "angle_from_the_leaving_atom": 93}, {"atoms": "Hf6–F9", "group": "F", "length_ang": 1.998, "bond_order": 0.67, "charge": -0.59, "hydrogen_bonds_accepted": 0, "angle_from_the_leaving_atom": 94}, {"atoms": "Hf6–O10", "group": "OH", "length_ang": 2.083, "bond_order": 0.65, "charge": -0.88, "hydrogen_bonds_accepted": 1, "angle_from_the_leaving_atom": 90}, {"atoms": "Hf6–O12", "group": "OH₂", "length_ang": 2.286, "bond_order": 0.34, "charge": -0.73, "hydrogen_bonds_accepted": 0, "angle_from_the_leaving_atom": 89}]}, {"point": "saddle 1", "what": "Between the two ends of its descents, Hf6–O5 breaks.", "unstable_mode_per_cm": "74i", "that_mode_mostly_changes": ["O5–Hf6"], "free_energy_at_25_C_kJ_per_mol": {"ωB97M-V": -90.8, "PBE0-D3(BJ)": -79.7, "r²SCAN-D4": -91.6, "LC-ωPBE-D3(BJ)": -80.7, "ωB97M-V in C-PCM": -128.6}, "energy_without_thermal_terms_by_ωB97M-V_kJ_per_mol": -167.1, "centre": "Hf6", "centre's_charge": 1.87, "centre's_neighbours": [{"atoms": "Hf6–O5", "group": "OH(Si), which leaves", "length_ang": 3.238, "bond_order": 0.06, "charge": -0.93, "hydrogen_bonds_accepted": 0}, {"atoms": "Hf6–F7", "group": "F", "length_ang": 2.001, "bond_order": 0.65, "charge": -0.6, "hydrogen_bonds_accepted": 0, "angle_from_the_leaving_atom": 71}, {"atoms": "Hf6–F8", "group": "F", "length_ang": 2.03, "bond_order": 0.58, "charge": -0.58, "hydrogen_bonds_accepted": 1, "angle_from_the_leaving_atom": 78}, {"atoms": "Hf6–F9", "group": "F", "length_ang": 2.034, "bond_order": 0.57, "charge": -0.59, "hydrogen_bonds_accepted": 1, "angle_from_the_leaving_atom": 84}, {"atoms": "Hf6–O10", "group": "OH", "length_ang": 1.977, "bond_order": 0.91, "charge": -0.85, "hydrogen_bonds_accepted": 0, "angle_from_the_leaving_atom": 176}, {"atoms": "Hf6–O12", "group": "OH", "length_ang": 2.054, "bond_order": 0.69, "charge": -0.87, "hydrogen_bonds_accepted": 1, "angle_from_the_leaving_atom": 72}]}, {"point": "the products' complex", "molecules": "HfH₄O₃F₃⁻ + SiH₄O₄ + H₂O", "free_energy_at_25_C_kJ_per_mol": {"ωB97M-V": -126.5, "PBE0-D3(BJ)": -108.8, "r²SCAN-D4": -123.8, "LC-ωPBE-D3(BJ)": -115.0, "ωB97M-V in C-PCM": -174.2}, "energy_without_thermal_terms_by_ωB97M-V_kJ_per_mol": -207.0, "centre": "Hf6", "centre's_charge": 1.83, "centre's_neighbours": [{"atoms": "Hf6–O5", "group": "OH(Si), which leaves", "length_ang": 4.099, "bond_order": 0, "charge": -0.95, "hydrogen_bonds_accepted": 0}, {"atoms": "Hf6–F7", "group": "F", "length_ang": 2.014, "bond_order": 0.64, "charge": -0.6, "hydrogen_bonds_accepted": 0}, {"atoms": "Hf6–F8", "group": "F", "length_ang": 2.043, "bond_order": 0.56, "charge": -0.59, "hydrogen_bonds_accepted": 1}, {"atoms": "Hf6–F9", "group": "F", "length_ang": 2.003, "bond_order": 0.65, "charge": -0.6, "hydrogen_bonds_accepted": 0}, {"atoms": "Hf6–O10", "group": "OH", "length_ang": 2.039, "bond_order": 0.75, "charge": -0.84, "hydrogen_bonds_accepted": 1}, {"atoms": "Hf6–O12", "group": "OH₂", "length_ang": 2.319, "bond_order": 0.32, "charge": -0.72, "hydrogen_bonds_accepted": 0}, {"atoms": "Hf6–O13", "group": "OH", "length_ang": 2.112, "bond_order": 0.58, "charge": -0.85, "hydrogen_bonds_accepted": 2}]}], "barrier": {"at_25_C_kJ_per_mol": {"ωB97M-V": 51.5, "PBE0-D3(BJ)": 45.4, "r²SCAN-D4": 47.0, "LC-ωPBE-D3(BJ)": 50.4, "ωB97M-V in C-PCM": 69.5}, "range_over_the_methods_kJ_per_mol": 24.1, "that_range_as_percent_of_ωB97M-V's_barrier": 47, "by_ωB97M-V_it_runs": "from the reactants' complex to saddle 1", "its_parts_by_ωB97M-V_kJ_per_mol": {"energy_in_a_vacuum": 50.6, "the_continuum": 11.6, "zero_point_energy": -7.7, "thermal_enthalpy": 1.3, "minus_T_times_entropy": -4.4}, "the_same_rise_by_the_structures'_B3LYP-D4_kJ_per_mol": 50.1}, "rates": [{"celsius": 25, "barrier_by_ωB97M-V_kJ_per_mol": 51.5, "log10_of_the_rate_per_second_with_1_mol_per_L_of_etchant": {"ωB97M-V": 3.8, "PBE0-D3(BJ)": 4.8, "r²SCAN-D4": 4.6, "LC-ωPBE-D3(BJ)": 4.0, "ωB97M-V in C-PCM": 0.6}}, {"celsius": 80, "barrier_by_ωB97M-V_kJ_per_mol": 51.1, "log10_of_the_rate_per_second_with_1_mol_per_L_of_etchant": {"ωB97M-V": 5.3, "PBE0-D3(BJ)": 6.2, "r²SCAN-D4": 6.0, "LC-ωPBE-D3(BJ)": 5.5, "ωB97M-V in C-PCM": 2.6}}], "net_reaction": {"about": "That bond's reaction with the neutral reagent, between separate molecules in the continuum with no explicit water, each at 1 mol/L but for water, which is pure. Against eight measured equilibria, ωB97M-V's net reactions are 28 kJ/mol (109%) too favourable for the four in which HF replaces a borate's OH, and 6 (47%) off on average for the rest.", "smiles": "O + O[Si](O)(O)[O][Hf]([F])([F])[F] >> O[Si](O)(O)O + [OH][Hf]([F])([F])[F]", "free_energy_at_25_C_kJ_per_mol": {"ωB97M-V": 4.8, "PBE0-D3(BJ)": 5.1, "r²SCAN-D4": 2.8, "LC-ωPBE-D3(BJ)": 6.4, "CCSD(T)": 7.8, "ωB97M-V in C-PCM": 3.8}, "energy_without_thermal_terms_by_ωB97M-V_kJ_per_mol": 31.2}, "starts_in_the_search": 12468, "series": ["MF₃–OSi(OH)₃, in which what changes is the element M", "HfF₃–OSi(OH)₃ with each etchant"], "structures_ang": {"the separate cluster": ["O -1.074 1.749 0.875", "Si 0.309 0.904 0.646", "O 1.384 1.910 -0.067", "O 1.001 0.408 2.047", "O -0.088 -0.357 -0.285", "Hf -0.691 -1.782 -1.468", "F -2.541 -2.209 -1.040", "F -0.577 -1.147 -3.302", "F 0.456 -3.336 -1.223", "H -1.050 2.538 1.436", "H 2.301 1.616 -0.176", "H 0.572 -0.295 2.557"], "the reactants' complex": ["O 0.956 1.253 -1.953", "Si 1.819 0.389 -0.821", "O 3.391 0.876 -0.820", "O 1.941 -1.181 -1.274", "O 1.053 0.606 0.564", "Hf -0.271 0.484 2.128", "F -1.725 0.355 3.537", "F -0.202 2.483 2.471", "F 1.144 0.065 3.474", "O -0.740 -1.468 1.572", "O -1.660 0.204 -1.767", "O -1.944 1.096 0.695", "O -0.561 -2.194 -0.944", "H 1.303 1.268 -2.858", "H 3.580 1.793 -0.573", "H 1.090 -1.684 -1.225", "H -1.436 -1.952 2.037", "H -1.396 -0.731 -1.600", "H -0.813 0.647 -1.993", "H -2.153 2.042 0.648", "H -1.879 0.768 -0.258", "H -0.833 -3.113 -1.082", "H -0.663 -2.003 0.041"], "saddle 1": ["O -0.177 1.229 -3.322", "Si -0.627 0.983 -1.759", "O -2.246 1.165 -1.684", "O 0.194 2.102 -0.903", "O -0.265 -0.520 -1.212", "Hf 0.589 -0.729 1.904", "F -0.552 -2.303 1.427", "F -1.110 0.377 2.011", "F 2.179 -1.764 1.171", "O 0.980 -0.895 3.835", "O 2.230 -1.503 -1.516", "O 1.447 0.972 1.137", "O -3.400 0.375 0.618", "H -0.668 0.759 -4.011", "H -2.710 0.872 -0.855", "H 0.679 1.744 -0.102", "H 1.514 -0.272 4.349", "H 2.857 -0.811 -1.777", "H 2.379 -1.633 -0.553", "H 0.655 -0.863 -1.371", "H 2.374 0.927 0.860", "H -3.720 -0.538 0.557", "H -2.604 0.329 1.195"], "the products' complex": ["O -4.196 -1.082 0.425", "Si -2.587 -0.789 0.445", "O -2.267 0.588 -0.375", "O -1.821 -2.065 -0.255", "O -2.209 -0.660 2.029", "Hf 1.616 0.185 0.824", "F 3.178 -0.934 1.428", "F 0.781 -1.409 -0.145", "F 2.464 1.843 1.562", "O 0.389 -0.135 2.420", "O 1.147 1.085 -2.860", "O 2.982 0.413 -1.037", "O 0.282 1.358 -0.318", "H -4.626 -1.251 -0.426", "H -1.314 0.901 -0.381", "H -0.844 -1.961 -0.313", "H 0.560 0.223 3.303", "H 2.458 0.590 -1.867", "H 0.657 1.208 -2.003", "H 0.716 0.335 -3.296", "H 3.616 -0.293 -1.239", "H -1.252 -0.464 2.237", "H 0.269 2.314 -0.159"]}, "run_times": ["search by a learned potential (OrbMol-v2) plus a model of solvation, 6 runs (11 to 23 atoms): 99 to 1,309 s each on 16 vCPUs (AMD EPYC, Intel Xeon).", "convergence of saddles, with the descents to their ends, by B3LYP-D4 in C-PCM water, in PySCF, 3 runs (23 atoms): 452 to 658 s each on 8 vCPUs (AMD EPYC, Intel Xeon).", "relaxation of the lowest candidates by B3LYP-D4 in C-PCM water, in PySCF, 3 runs (12 to 23 atoms): 447 to 825 s each on 8 vCPUs (AMD EPYC).", "vibrations by B3LYP-D4 in C-PCM water, in PySCF, 5 runs (12 to 23 atoms): 134 to 784 s each on 16 vCPUs (AMD EPYC).", "def2-TZVPD single points in PySCF, in four functionals in SMD water, and in ωB97M-V also in C-PCM and a vacuum, 10 runs (3 to 23 atoms): 18 to 1,394 s each on 4 vCPUs (AMD EPYC, Intel Xeon).", "relaxation of the lowest candidates by B3LYP-D4 in C-PCM water, in PySCF, 4 runs (3 to 11 atoms): 17 to 108 s each on 4 vCPUs (AMD EPYC, Intel Xeon).", "vibrations by B3LYP-D4 in C-PCM water, in PySCF, 4 runs (3 to 11 atoms): 7 to 101 s each on 4 vCPUs (AMD EPYC, Intel Xeon).", "search by a learned potential (OrbMol-v2) plus a model of solvation, 3 runs (3 to 9 atoms): 10 to 208 s each on 4 vCPUs (AMD EPYC)."]}